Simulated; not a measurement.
{"material": "amorphous Ge₆S₅₇Se₃₇", "family": "selector and phase-change alloys", "design": {"base": "S", "second": "Ge", "second_percent": 6, "third": "Se", "third_percent": 37, "fourth": null, "fourth_percent": 0}, "nominal_atomic_percent": {"Ge": 6.0, "S": 57.0, "Se": 37.0}, "method": "One cell of this glass, which learned potentials quenched from the melt and DFT then relaxed. One cell's values scatter about the glass's. The melts were cooled under a load, which was chosen to bring six trial glasses near their measured densities. So fast a quench leaves more disorder than a real glass has, and the composition may really crystallise or unmix. VASP then calculated the cells in r²SCAN+rVV10 at one k-point, without spin. A cell counts as relaxed if no force is over 0.15 eV/Å. A learned potential proposes how the ions follow a strain or a field, and directions in which it slides are pinned. That can leave one cell's modulus a fifth too high. The moduli are Voigt's averages, an upper bound. Neighbours are counted within 0.4 Å of the sum of their covalent radii but not across four-membered rings, and their means are over the atoms. The mean bond length averages each kind of bond's median. The formation energy is from the elements' crystals and molecules, whose runs had their own cutoff and k-meshes, with no correction. The electrons' responses are plain r²SCAN's. The spectrum is of independent electrons on a finer mesh, with the empty bands raised by HSE06's shift. Tauc's line is fitted where α is 100,000 to 400,000 per cm. The index is at 1550 nm, from that spectrum alone. The index leaves out the defects' absorption, below the Tauc gap or under 0.25 eV in r²SCAN. A nearly gapless cell's index can be a fifth from the others'.", "check_against_measurements": {"summary": "Against measurements on chalcogenide films and glasses, this method's mean error, and its root-mean-square error in a change, were: density 3% low and 4% (32 cases, and 1 with no value); Young's modulus 14% low and 20% (32 cases); index 7% high and 11% (18 cases); dielectric constant κ 4% high and 24% (8 cases, and 2 with no value); Tauc gap 22% low and 29% (27 cases). Over amorphous materials of all sorts, they were 1% high and 2% for 50 bond lengths, and 1% high and 13% for 53 coordination numbers. Between like materials the Tauc gap did no better than predicting no change. There were too few cases to judge dielectric constant κ. No formation energy or thermal conductivity was compared.", "properties": {"density": {"bar": "met", "least_change_taken_as_resolved": "10%"}, "Young's modulus": {"bar": "missed, with an error in a change of 20%, against a bar of 13% and 44% for predicting no change", "least_change_taken_as_resolved": "22%"}, "refractive index": {"bar": "missed, with an error in a change of 11%, against a bar of 3.5% and 22% for predicting no change", "least_change_taken_as_resolved": "13%"}, "mean bond length": {"bar": "missed, with an error in a change of 2.7% among films, against a bar of 2% and 22% for predicting no change", "least_change_taken_as_resolved": "4%"}, "mean coordination number": {"bar": "missed, with an error in a change of 13% (15% among films), against a bar of 10% and 69% for predicting no change", "least_change_taken_as_resolved": "17%"}}, "failed": {"Tauc gap, between like materials": "an error in a change of 29%, against a bar of 9% and 24% for predicting no change"}}, "atoms_in_the_cell": {"Ge": 6, "S": 57, "Se": 37}, "density_g_per_cm3": 2.932, "mean_coordination": 2.12, "mean_bond_length_angstrom": 2.207, "formation_energy_ev_per_atom": 0.033, "failures": ["It gave no elastic constants. They came out unstable, which this method's noise can cause."], "structure_from_the_learned_potential": {"cubic_cell_side_angstrom": 14.276, "positions_angstrom": {"Ge": [[5.185, 2.016, 10.016], [12.549, 3.126, 11.5], [13.287, 6.194, 12.533], [0.073, 12.674, 2.255], [12.033, 13.13, 0.025], [1.232, 12.178, 5.449]], "S": [[13.149, 13.363, 12.354], [13.031, 3.181, 13.678], [2.401, 10.34, 4.93], [9.962, 13.927, 0.202], [3.838, 13.238, 12.579], [2.366, 5.173, 5.062], [4.148, 2.521, 12.009], [0.527, 7.67, 11.77], [9.37, 10.6, 5.402], [10.795, 1.784, 11.29], [4.558, 8.209, 10.02], [8.504, 11.231, 9.946], [12.882, 7.424, 1.332], [3.903, 6.533, 4.655], [12.427, 13.037, 6.541], [1.679, 12.053, 0.823], [12.134, 9.264, 9.896], [11.827, 6.414, 2.733], [6.471, 3.486, 3.171], [8.595, 9.651, 13.485], [5.669, 2.906, 13.294], [3.524, 7.492, 2.932], [7.778, 11.566, 13.589], [10.176, 8.914, 4.556], [9.724, 0.048, 8.45], [11.783, 14.1, 4.81], [12.176, 10.955, 0.6], [9.11, 12.938, 12.875], [9.039, 5.935, 12.455], [9.091, 9.114, 1.12], [12.6, 10.386, 11.504], [12.185, 5.236, 10.861], [2.515, 9.72, 6.88], [13.215, 0.123, 1.393], [8.838, 9.369, 9.202], [6.545, 0.442, 1.42], [6.166, 11.501, 4.249], [13.908, 7.317, 6.002], [11.854, 7.348, 13.817], [13.414, 11.406, 5.845], [8.887, 7.347, 4.852], [10.29, 8.402, 10.288], [12.098, 12.391, 10.926], [2.235, 13.72, 11.574], [3.825, 2.023, 5.043], [4.645, 14.192, 9.405], [11.709, 1.714, 5.508], [12.575, 6.98, 7.456], [1.246, 6.687, 10.157], [8.51, 5.107, 14.206], [0.049, 2.289, 10.457], [8.435, 3.07, 5.944], [7.353, 8.837, 2.19], [7.408, 2.058, 10.33], [1.226, 13.714, 3.845], [0.225, 4.615, 13.565], [0.582, 12.798, 8.855]], "Se": [[5.626, 9.005, 8.238], [12.305, 4.241, 2.583], [6.826, 6.684, 2.386], [9.188, 6.604, 6.92], [4.214, 10.819, 7.787], [2.997, 8.906, 0.096], [0.722, 2.145, 7.052], [11.546, 0.94, 9.324], [5.801, 8.398, 11.845], [2.836, 5.316, 11.02], [8.349, 11.955, 3.96], [5.311, 11.436, 2.233], [5.484, 12.929, 10.93], [2.158, 13.307, 7.311], [1.56, 11.799, 10.493], [8.026, 3.98, 9.462], [4.294, 2.889, 3.109], [1.397, 6.062, 6.792], [4.757, 6.451, 1.344], [8.167, 1.06, 5.234], [6.718, 0.94, 13.579], [11.162, 5.331, 6.91], [10.177, 3.253, 2.353], [4.375, 5.381, 9.275], [4.243, 3.236, 8.257], [7.366, 5.622, 10.983], [9.9, 12.158, 8.346], [4.717, 14.254, 5.183], [4.64, 13.651, 1.783], [6.501, 0.204, 6.685], [1.141, 10.242, 13.934], [9.472, 3.072, 0.138], [0.283, 3.719, 8.742], [12.656, 11.077, 2.769], [6.833, 4.465, 5.064], [13.658, 2.787, 5.256], [4.732, 9.991, 13.152]]}}, "structure_relaxed_by_dft": {"cubic_cell_side_angstrom": 14.32, "positions_angstrom": {"Ge": [[5.151, 1.938, 10.002], [12.525, 3.151, 11.482], [13.287, 6.227, 12.516], [0.099, 12.742, 2.247], [12.064, 13.176, 0.035], [1.26, 12.209, 5.456]], "S": [[13.11, 13.405, 12.359], [12.993, 3.196, 13.669], [2.512, 10.388, 4.992], [9.973, 13.921, 0.283], [3.782, 13.205, 12.601], [2.422, 5.269, 5.011], [4.124, 2.422, 11.991], [0.544, 7.677, 11.785], [9.401, 10.724, 5.507], [10.743, 1.827, 11.291], [4.639, 8.154, 10.134], [8.509, 11.219, 10.072], [12.943, 7.556, 1.21], [3.992, 6.6, 4.663], [12.455, 12.963, 6.515], [1.709, 12.194, 0.775], [12.128, 9.246, 9.957], [11.946, 6.586, 2.671], [6.526, 3.578, 3.144], [8.721, 9.677, 13.531], [5.678, 2.906, 13.219], [3.645, 7.677, 2.997], [7.837, 11.543, 13.645], [10.243, 9.032, 4.686], [9.654, 0.043, 8.454], [11.75, 14.06, 4.837], [12.313, 10.998, 0.553], [9.12, 12.979, 12.97], [9.084, 5.766, 12.559], [9.269, 9.176, 1.127], [12.605, 10.389, 11.545], [12.19, 5.275, 10.823], [2.503, 9.774, 6.947], [13.26, 0.144, 1.385], [8.831, 9.375, 9.304], [6.606, 0.493, 1.355], [6.186, 11.491, 4.276], [14.009, 7.386, 6.242], [11.838, 7.399, 13.784], [13.495, 11.377, 5.798], [8.945, 7.461, 4.936], [10.289, 8.412, 10.393], [12.062, 12.374, 10.969], [2.203, 13.732, 11.6], [3.866, 2.097, 5.011], [4.625, 14.133, 9.416], [11.637, 1.586, 5.633], [12.696, 6.755, 7.621], [1.232, 6.694, 10.161], [8.38, 4.915, 14.253], [14.317, 2.317, 10.434], [8.402, 3.104, 5.965], [7.594, 8.924, 2.255], [7.383, 1.983, 10.31], [1.227, 13.777, 3.873], [0.141, 4.633, 13.566], [0.489, 12.864, 8.881]], "Se": [[5.615, 9.068, 8.365], [12.426, 4.402, 2.532], [6.941, 6.799, 2.355], [9.29, 6.598, 6.945], [4.164, 10.852, 7.958], [3.031, 9.044, 0.07], [0.669, 2.175, 7.022], [11.481, 0.935, 9.337], [5.855, 8.387, 11.957], [2.765, 5.245, 11.021], [8.378, 11.995, 4.036], [5.496, 11.448, 2.196], [5.507, 12.944, 10.979], [2.099, 13.355, 7.356], [1.438, 11.84, 10.515], [7.997, 3.916, 9.451], [4.359, 2.888, 3.058], [1.509, 6.13, 6.794], [4.852, 6.697, 1.345], [8.111, 1.107, 5.21], [6.801, 1.003, 13.546], [11.215, 5.286, 6.782], [10.299, 3.423, 2.477], [4.401, 5.294, 9.361], [4.215, 3.198, 8.252], [7.465, 5.556, 11.036], [9.83, 12.213, 8.433], [4.659, 0.015, 5.178], [4.762, 13.628, 1.701], [6.454, 0.222, 6.661], [1.221, 10.41, 13.862], [9.47, 2.995, 0.334], [0.331, 3.735, 8.741], [12.774, 11.1, 2.745], [6.797, 4.497, 5.08], [13.515, 2.75, 5.302], [4.85, 10.054, 13.229]]}}, "run_times": ["melt and quench on a learned NEP in LAMMPS, and an anneal on PET-MAD-S 1.6, 6 runs (100 atoms): 1,109 to 1,261 s each on 4 vCPUs (AMD EPYC).", "r²SCAN+rVV10 relaxation in VASP, 6 runs (100 atoms): 770 to 5,862 s each on 16 vCPUs (AMD EPYC, Intel Xeon).", "r²SCAN response to a field in VASP, 4 runs (100 atoms): 2,533 to 3,601 s each on 16 vCPUs (AMD EPYC).", "r²SCAN+rVV10 force constants in VASP, 4 runs (100 atoms): 433 to 800 s each on 16 vCPUs (AMD EPYC, Intel Xeon).", "r²SCAN+rVV10 elastic constants in VASP, 5 runs (100 atoms): 1,065 to 1,497 s each on 16 vCPUs (AMD EPYC, Intel Xeon).", "HSE06 levels in VASP, 4 runs (100 atoms): 178 to 251 s each on 16 vCPUs (AMD EPYC, Intel Xeon).", "r²SCAN optical spectrum in VASP, 4 runs (100 atoms): 477 to 992 s each on 16 vCPUs (AMD EPYC, Intel Xeon).", "r²SCAN+rVV10 elastic constants in VASP, with no result: 1,386 s on 16 vCPUs (Intel Xeon)."]}